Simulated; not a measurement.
{"formula": "Sc3Ga4Al2", "space_group": "C2/m", "property": "relaxed structure and formation energy", "method": {"name": "r²SCAN", "program": "dft", "known_error": "On alloys and other crystals with few anions or none in our tests, it missed measured formation enthalpies by 0.05 eV per atom and volumes by 1.5% on average. Its competing phases and elements may have used any of our builds. Put on one zero, their energies agreed within 0.13 meV per atom in nine of ten, but about one magnetic run in fifty ended in another state."}, "notes": ["A learned potential took the relaxation's first steps, and DFT finished it. No distortion of lower symmetry was looked for, except any that an order of spins or orbitals brings, so the crystal may be unstable against one.", "The hull is built from a list of measured and predicted phases of these elements, in the same method. Most of those were relaxed by a learned potential and then loosely by DFT, which in a few left the potential's cell as it was.", "In our tests the cohesive energies of 22 transition metals missed by 0.4 eV per atom on average, and a compound carries its elements' errors in proportion.", "The states at the Fermi level are averaged over about 0.1 eV.", "A label such as Sc1 counts that element's sites, in the structure's order.", "The formation energy is relative to hcp Sc (ferromagnetic in r²SCAN, unlike the real metal; the moments lower that metal by about 40 meV per Sc atom), α-Ga and fcc Al.", "Our list of phases has no other structure of this formula, so none was compared."], "values": {"formation_energy_eV_per_atom": -0.593, "energy_above_hull_meV_per_atom": 10, "cohesive_energy_eV_per_atom": 4.0, "band_gap_eV": 0.0, "states_at_fermi_level_per_eV_per_atom": 0.35, "unenhanced_sommerfeld_coefficient_mJ_per_K2_per_mol_of_atoms": 0.83, "density_g_per_cm3": 4.88, "volume_Å3_per_atom": 17.68, "magnetic_order": "none", "dimensions_of_bonding": 3, "is_polar": false, "nearest_neighbours_Å": {"Ga–Al": 2.5, "Sc–Ga": 2.87}, "neighbours": {"Sc1": "8 Ga (4 at 2.90, 2 at 3.07 and 2 at 3.09 Å), 4 Al at 2.99 Å and 2 Sc at 3.29 Å", "Sc2": "8 Ga at 2.87 to 3.06 Å, 4 Al (1 at 2.96, 2 at 3.00 and 1 at 3.01 Å) and 2 Sc at 3.26 and 3.29 Å", "Ga1": "3 Al (2 at 2.50 and 1 at 3.12 Å), 1 Ga at 2.50 Å and 6 Sc at 2.92 to 3.07 Å", "Ga2": "2 Al at 2.51 and 3.14 Å, 2 Ga at 2.51 Å and 6 Sc at 2.87 to 3.09 Å", "Al": "5 Ga (3 at 2.50 to 2.51 and 2 at 3.12 to 3.14 Å) and 6 Sc at 2.96 to 3.01 Å"}, "lowest_mixture_of_other_formulas": [{"formula": "ScGa2", "space_group": "Imma", "share_of_atoms": 0.5, "formation_energy_eV_per_atom": -0.624, "structure_is_from": "the Materials Project"}, {"formula": "Sc2Ga2Al", "space_group": "P4/mbm", "share_of_atoms": 0.278, "formation_energy_eV_per_atom": -0.663, "structure_is_from": "Alexandria"}, {"formula": "ScAl3", "space_group": "Pm-3m", "share_of_atoms": 0.222, "formation_energy_eV_per_atom": -0.481, "structure_is_from": "the Materials Project"}], "energy_above_that_mixture_meV_per_atom": 10}, "structure": {"cell": {"a": 9.977, "b": 4.313, "c": 8.18, "beta": 115.31}, "sites": [["Sc", "2a", 0, 0, 0], ["Sc", "4i", 0.3365, 0, 0.3303], ["Ga", "4i", 0.0688, 0, 0.4032], ["Ga", "4i", 0.2945, 0, 0.9613], ["Al", "4i", 0.3865, 0, 0.7198]], "relaxed_in": "r²SCAN", "before_relaxation": {"source": "a calculated one from the Alexandria database", "space_group": "C2/m", "cell": {"a": 9.99, "b": 4.386, "c": 8.238, "beta": 116.49}, "sites": [["Sc", "2a", 0, 0, 0], ["Sc", "4i", 0.3363, 0, 0.3307], ["Ga", "4i", 0.0671, 0, 0.4003], ["Ga", "4i", 0.2928, 0, 0.9591], ["Al", "4i", 0.3865, 0, 0.7194]]}}, "notes_on_the_results": {"notes": ["The relaxed crystal is itself among the listed phases, one from Alexandria.", "No lower state came from starting with parallel spins."]}, "run_times": {"relaxation_and_ground_state": ["The learned potential PET-MAD, first guess at the structure, which DFT may not use (9 atoms): 14 s on 4 vCPUs (AMD EPYC).", "r²SCAN single point, 4 runs (9 atoms): from 8 s (192 k-points, light settings) to 15 s (192 k-points, spin-polarised, light settings) on 4 vCPUs (AMD EPYC), summing to 49 s.", "r²SCAN single point (9 atoms, 576 k-points): 11 s on 16 vCPUs (AMD EPYC).", "r²SCAN relaxation, 2 runs (9 atoms): 11 s (240 k-points, 6 steps) and 13 s (576 k-points, 4 steps) on 16 vCPUs (AMD EPYC).", "r²SCAN single point with band energies (9 atoms, 288 k-points, bands at 414 k-points): 13 s on 16 vCPUs (AMD EPYC).", "Together these used 17 vCPU-minutes."]}}